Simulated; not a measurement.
{"formula": "Ca4ZnIn", "space_group": "C2/c", "property": "plasma frequency and Fermi velocity", "method": {"name": "r²SCAN", "program": "The DFT code and BoltzTraP2 26.3.1", "known_error": "In our tests on 28 metals, its plasma frequencies missed the measured ones by 13% in the median and were mostly too high, most of all in the magnets Fe and FeSn, at 1.7 and 2.6 times the measured."}, "notes": ["BoltzTraP2 interpolated the bands from 3145 irreducible k-points. The sums over the Fermi surface are at 300 K, without spin–orbit coupling. The plasma frequency is Drude's, unscreened. All electrons are taken to have one mean free path λ, which isn't calculated. Correlations that make electrons heavier are left out."], "structure": {"cell": {"a": 9.436, "b": 14.392, "c": 5.942, "beta": 109.52}, "sites": [["Ca", "8f", 0.1192, 0.1749, 0.0633], ["Ca", "8f", 0.1949, 0.4269, 0.346], ["Zn", "4e", 0, 0.0011, 0.25], ["In", "4e", 0, 0.6328, 0.25]], "relaxed_in": "r²SCAN", "starting_structure": "a calculated one from the Alexandria database"}, "values": {"plasma_frequency_eV": 2.18, "rms_fermi_velocity_1e5_m_per_s": 3.3, "resistivity_times_mean_free_path_1e-16_ohm_m2": 37.8, "lowest_plasma_frequency_eV": 1.29, "highest_plasma_frequency_eV": 2.84, "resistivity_times_mean_free_path_along_best_axis_1e-16_ohm_m2": 25.5, "resistivity_times_mean_free_path_along_worst_axis_1e-16_ohm_m2": 86.1}, "ground_state": {"method": "r²SCAN", "program": "dft", "energy_above_hull_meV_per_atom": 60, "magnetic_order": "none"}, "notes_on_the_results": {"notes": ["The plasma frequency is 2.84 eV at 4° from c, 2.12 at 4° from the normal to the bc plane and 1.29 along b, with a root mean square of 2.18. On their own k-mesh, these sums have 0.53 states per eV and atom at the Fermi level.", "The resistivity times λ is 25.5 × 10⁻¹⁶ Ω m² at 3° from c, 35.0 at 3° from the normal to the bc plane and 86.1 along b, with a harmonic mean of 37.8."]}, "run_times": {"this_property": ["r²SCAN single point with band energies, 10 runs (12 atoms, 144 k-points): from 12 s (bands at 63 k-points) to 72 s (bands at 1,573 k-points) on 16 vCPUs (AMD EPYC), summing to 5.4 min.", "BoltzTraP2, band interpolation and Boltzmann transport, 5 runs (12 atoms, 8 bands): from 3 s (63 irreducible k-points) to 70 s (3,145 irreducible k-points) on 4 vCPUs (AMD EPYC), summing to 88 s.", "Together these used 92 vCPU-minutes."]}}